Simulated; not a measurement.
{"formula": "ZnBeSe2", "space_group": "I-42d", "property": "point defect", "of": {"defect": "N on Se's site"}, "method": {"name": "HSE06 supercell at one k-point, with the atoms held where r²SCAN left them after a search in PBEsol, and corrected for its size", "program": "VASP 6.6.1, with our DFT code for the band gap and the permittivities, and pydefect 0.10.1 for the correction", "known_error": "Only two deep acceptors' levels were checked, which were 0.06 and 0.13 eV deeper than measured."}, "notes": ["Charges from +1 to −1 were calculated, in a supercell of 48 atoms whose images lie 10.1 Å apart. There, at one mean-value k-point, away from Γ, VASP relaxed nine defect structures with PBEsol, and then, with r²SCAN, the best at each charge that the defect held. A relaxation stops, often at its first step in the second functional, once it is predicted to gain under 4 meV more in the first or 8 meV in the second, and that gain is counted. One that runs out of steps may have up to 50 meV left. The size correction (after Kumagai and Oba) uses a static permittivity of 8.6 to 8.7 by axis.", "Only the nearest neighbours are listed, so longer bonds may be left out.", "The remaining notes are on the crystal's structure and ground state.", "The gap in r²SCAN is typically 20 to 30% too narrow, by our tests."], "caution": "Some of these results are doubtful; see the notes after them.", "structure": {"cell": {"a": 5.434, "c": 10.711}, "sites": [["Zn", "4a", 0, 0, 0], ["Be", "4b", 0, 0, 0.5], ["Se", "8d", 0.2815, 0.25, 0.125]], "relaxed_in": "r²SCAN", "starting_structure": "a calculated one, made by putting other elements into a structure from the Materials Project or the Crystallography Open Database and relaxing it with the learned potential PET-OMat"}, "values": {"host_band_gap_eV": 3.61, "stable_charges": [1, 0, -1], "transition_levels": [{"charges": "+1/0", "above_valence_band_eV": 0.07, "below_conduction_band_eV": 3.54}, {"charges": "0/-1", "above_valence_band_eV": 0.1, "below_conduction_band_eV": 3.51, "kind": "shallow acceptor"}]}, "ground_state": {"method": "r²SCAN", "program": "our DFT code", "energy_above_hull_meV_per_atom": 10, "magnetic_order": "none"}, "notes_on_the_results": {"notes": ["VASP then ran HSE06 on four of the defect's structures and on the perfect cell, with the atoms held. Those are the states that were stable in r²SCAN or might become so, and the hybrid hasn't tested any other charge. The valence-band top is the perfect cell's highest level, moved by r²SCAN's step from its k-point to the true top, and the gap of 3.6 eV is HSE06's by our DFT code.", "As the Fermi level rises through the gap, the defect's charge goes from +1 to 0, then −1. (+1/0) lies 0.07 eV above the valence-band top and 3.54 eV below the conduction-band bottom. (0/−1) is shallow: no deeper state of its hole was found, and a hydrogen-like model with a calculated band mass of 0.57 free-electron masses binds it by roughly 0.1 eV.", "Counting from the valence-band top, the study from r²SCAN's energies, in the same gap, has (0/−1) shallow, about 0.1 eV from the valence-band top by a hydrogen-like model.", "At a charge of −1, it has 2 Be at 1.66 Å and 2 Zn at 2.01 Å, where Se had 2 Be at 2.25 Å and 2 Zn at 2.45 Å. At a charge of +1, it has 2 Be at 1.69 to 1.72 Å, 1 Se at 2.02 Å and 1 Zn at 2.09 Å, where Se had 2 Be at 2.25 Å and 2 Zn at 2.45 Å (of which 1 Zn is now 3.91 Å away), and lies 1.0 Å off the site, and one Se atom has moved 0.8 Å towards the defect's site.", "These further numbers aren't settled. Another state at a charge of 0 isn't counted, since some of the charge is in a band. If it is counted, then by HSE06's own states, at +1, 0 and −1, (0/−1) lies 0.25 eV above the valence-band top. The energy of so spread a hole depends on the cell. At its one k-point, the perfect crystal's highest filled level lies 0.16 eV below the valence-band top, and the hole gains up to 0.14 eV by exchange with itself.", "A shallow level's depth isn't the hybrid's own, since the model takes its mass and permittivity from the study in r²SCAN. The level (+1/0) lies so near the valence-band top that the charge +1 may not be stable. HSE06 often makes so wide a gap too narrow, by a few tenths of an eV or, in the widest, by over 2 eV, so levels may lie further from one edge or both than is given, and one just inside the true gap may be missed."]}, "run_times": {"this_property": ["Our DFT code, r²SCAN single point (8 atoms, 75 k-points): 7 s on 4 vCPUs (AMD EPYC).", "Our DFT code, HSE06 single point with band energies (8 atoms, 32 k-points, bands at 1 k-point): 26 s on 16 vCPUs (AMD EPYC).", "Our DFT code, r²SCAN single point with band energies (8 atoms, 147 k-points, bands at 4 k-points): 8 s on 4 vCPUs (AMD EPYC).", "Our DFT code, r²SCAN DFPT Γ-point phonons, permittivity and Born charges with their ground state (8 atoms, 75 k-points, further k-points of its own for the field's response): 17 s on 16 vCPUs (AMD EPYC).", "pydefect, finite-size charge corrections, 10 runs: 2 to 3 s each on 4 vCPUs (AMD EPYC), summing to 27 s.", "Its runs, timed or not, include those on the perfect crystal, and the semilocal search for the defect's structures."]}}